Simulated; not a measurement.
{"material": "amorphous SiO₂/largely crystalline HfO₂ with an oxide layer of 75% W and 25% Sr", "family": "dipole layers between amorphous silica and largely crystalline hafnia", "design": {"dopant": "W", "codopant": "Sr", "share": 25}, "added_cations_1e14_per_cm2": {"Sr": 1.81, "W": 5.44}, "method": "Learned potentials made this structure. NEP89 quenched the two films, and PET-MAD relaxed them, and then, with every mass set to 25 u, melted the middle of the stack at 5000 K, held it at 3200 K for 4.5 ps, cooled it to 1400 K in 9 ps and then to 100 K, and relaxed it. r²SCAN at 500 eV (PAW, Γ point, dipole correction) then relaxed it for up to 12 steps, towards 0.12 eV/Å. Atoms tagged 0 stayed where the potentials put them, and those tagged 2 moved as one body. The undoped stacks' and crystalline oxides' values were calculated beforehand in the DFT code, with the same PAW files. A threshold shift is the vacuum step of a blank, which is the same stack with a layer of HfO₂, less this stack's.", "check_against_measurements": "This method missed its check: for six elements, differences between mean shifts were 0.32 V off, where 0.25 was allowed and predicting no change gives 0.44. That supports a large change's direction, and not its size. The other quantities are unchecked. Measured with Sr alone, in other stacks: the most negative of five caps of unknown dose (Kirsch et al., Applied Physics Letters, 2008), whose shifts were 0.25 to 0.6 V in size (Sivasubramani et al., VLSI Symposium 2007). No measured shift was compared for W.", "limits": "There is no silicon channel, gate metal or fixed charge, and the layer was put at the interface by hand. The potentials have no explicit long-range electrostatics. PET-MAD's energies favour large dipoles more than r²SCAN's do, so it probably exaggerates differences between layers. The slab's free faces can set its gap. The melt's height is fixed by an assumed volume for each oxide, which the added thickness mostly repeats.", "note": "This is one small glass. Its step scatters from glass to glass by 0.6 to 1.2 V, depending on the layer, so only the mean of many is a prediction. A state's shares are as the DFT code divides it among the atoms, and another division would give other shares.", "zero_of_the_shifts": "The blank only adds HfO₂ to HfO₂, which should shift nothing, yet its vacuum step lies 0.26 ± 0.05 V from that of the stack with no layer, for an unknown cause. So the zero of these shifts is unsure by about that much, and those from the blank were mostly more negative than the measured ones.", "threshold_shift_of_all_cells_V": {"mean": -0.501, "standard_error": 0.077, "cells": 128, "mean_from_the_stack_with_no_layer": -0.236}, "r2SCAN": {"vacuum_step_hafnia_less_silica_eV": -0.423, "slab_gap_eV": 2.927, "highest_filled_state_shares": {"O": 0.96, "Si": 0.0, "Hf": 0.03, "W": 0.01, "Sr": 0.0}, "lowest_empty_state_shares": {"O": 0.39, "Si": 0.0, "Hf": 0.04, "W": 0.57, "Sr": 0.0}, "threshold_shift_V": -1.165, "largest_force_left_eV_per_angstrom": 0.049, "dopants": {"Sr": {"effective_coordination_number": 6.23, "oxygen_bond_angstrom": 2.58, "share_of_its_oxygens_on_Si": 0.15, "share_of_its_oxygens_on_Hf": 0.46}, "W": {"effective_coordination_number": 4.44, "oxygen_bond_angstrom": 1.829, "share_of_its_oxygens_on_Si": 0.0, "share_of_its_oxygens_on_Hf": 0.54}}, "Si_O_Si_bridges": 48, "oxygens_on_one_Si": 0, "O_O_bonds": 0}, "structure_from_the_learned_potentials": {"cell_angstrom": [10.5, 10.5, 30.0], "elements": "O Si O O Si O O O O O O O Si Si O O Si Si O O Si O O O O O O Si Si O Si Si O Si Si Si O Si O O O Si Si O O O O O Si Si O O Si Si O O O O O O Si O O O O Si O O O O Si O O O O Hf O O Hf O O O O O O O Hf O O O O O O Hf O O O O Hf O O O Hf Hf O O Hf Hf O O O O O O O O Hf O Hf O Hf Hf O Hf O Hf O Hf O Hf Hf O Hf O O Hf O Hf Hf O O Hf O Hf O O W Sr W O O Sr W O O W O O W O O O O O O W O O O O O O", "tags": "1110101000100111000001001001111110110001010111110001001000010100101100101222221122111122212121221122121111222111111212221222212121112121222112111111111111111111111111111111", "positions_angstrom": [[2.507, 5.426, 10.091], [1.915, 8.158, 11.731], [10.242, 1.938, 10.851], [10.174, 3.996, 5.044], [6.017, 1.615, 11.604], [6.128, 1.006, 5.522], [5.673, 1.54, 10.015], [4.032, 7.667, 8.146], [0.287, 7.834, 7.36], [8.171, 8.088, 7.71], [5.274, 8.127, 17.492], [9.475, 1.37, 5.436], [5.433, 10.312, 6.417], [3.206, 4.149, 9.335], [9.806, 8.424, 9.683], [8.924, 10.176, 11.355], [9.619, 8.668, 8.11], [2.504, 10.096, 6.678], [2.319, 4.42, 5.423], [2.261, 8.677, 5.876], [0.765, 8.012, 5.816], [6.835, 7.041, 9.739], [1.303, 0.606, 6.305], [10.314, 9.224, 5.205], [8.331, 7.606, 11.766], [5.412, 8.695, 6.099], [7.575, 3.194, 5.346], [2.292, 5.251, 11.705], [4.692, 9.357, 11.689], [4.668, 4.124, 10.077], [6.829, 7.062, 11.352], [8.786, 1.181, 10.8], [10.243, 4.187, 9.633], [4.936, 7.294, 6.842], [5.114, 4.428, 11.628], [0.698, 3.222, 10.513], [6.409, 2.52, 7.649], [6.594, 1.3, 8.71], [6.242, 6.45, 7.289], [2.116, 2.936, 9.688], [8.523, 5.543, 8.268], [9.472, 8.677, 11.247], [10.264, 0.127, 6.089], [8.12, 1.191, 9.301], [1.191, 4.058, 11.846], [3.228, 8.943, 12.402], [6.301, 5.557, 11.788], [5.686, 8.084, 11.946], [9.132, 2.937, 5.753], [0.816, 5.0, 5.677], [6.099, 10.469, 7.9], [2.219, 8.088, 10.148], [6.217, 2.586, 6.024], [9.75, 4.507, 8.142], [1.924, 6.667, 12.398], [9.269, 3.171, 7.357], [0.504, 5.069, 7.275], [4.152, 6.164, 5.965], [0.719, 6.55, 5.112], [4.414, 9.44, 10.1], [3.755, 4.588, 6.196], [3.764, 4.98, 12.384], [2.544, 9.824, 8.27], [3.454, 4.271, 7.759], [0.414, 8.666, 12.012], [7.463, 6.754, 8.282], [5.456, 2.981, 12.259], [7.63, 1.772, 11.784], [3.888, 0.28, 6.276], [4.923, 3.544, 5.697], [3.318, 8.722, 9.145], [9.679, 10.195, 7.552], [1.232, 7.742, 21.08], [2.705, 2.45, 22.936], [10.479, 2.442, 23.13], [4.109, 7.692, 23.426], [2.737, 0.694, 24.886], [7.989, 0.694, 24.887], [10.336, 4.164, 19.567], [1.03, 5.931, 19.436], [10.473, 5.939, 23.135], [7.983, 4.193, 24.901], [1.247, 4.167, 21.106], [4.064, 2.388, 19.632], [4.375, 9.48, 15.579], [2.136, 0.127, 16.716], [9.356, 4.189, 23.426], [2.733, 4.191, 24.896], [0.298, 0.687, 24.945], [8.058, 4.647, 16.884], [2.696, 5.936, 22.938], [4.561, 0.386, 17.963], [7.946, 5.937, 22.94], [7.603, 5.872, 20.742], [7.956, 2.453, 22.94], [10.479, 9.437, 23.127], [6.514, 0.76, 21.201], [3.815, 7.696, 21.312], [1.446, 2.442, 24.518], [7.986, 7.69, 24.891], [3.097, 4.268, 17.888], [5.544, 7.697, 24.956], [5.05, 7.691, 19.632], [10.291, 0.707, 19.565], [3.954, 0.46, 21.144], [9.031, 4.199, 21.268], [4.109, 4.193, 23.425], [6.698, 2.445, 24.523], [5.225, 9.441, 23.134], [2.7, 5.394, 15.718], [9.098, 0.725, 21.25], [9.041, 7.666, 21.28], [6.482, 4.059, 20.675], [8.987, 2.549, 19.264], [3.45, 9.014, 19.101], [0.294, 7.69, 24.95], [4.811, 4.403, 19.242], [5.549, 0.693, 24.948], [9.361, 7.688, 23.423], [5.542, 4.193, 24.954], [7.636, 9.417, 20.886], [4.115, 0.695, 23.422], [2.734, 7.69, 24.893], [6.693, 5.942, 24.526], [5.23, 2.446, 23.133], [7.7, 2.468, 20.82], [5.222, 5.945, 23.139], [2.347, 9.405, 20.787], [2.703, 9.44, 22.937], [2.404, 5.982, 20.909], [10.253, 7.777, 19.558], [3.792, 2.612, 15.324], [1.445, 9.437, 24.518], [0.175, 4.696, 17.442], [7.955, 9.44, 22.938], [2.373, 2.497, 20.808], [0.291, 4.189, 24.952], [9.366, 0.689, 23.42], [6.696, 9.442, 24.52], [3.566, 6.225, 19.186], [6.515, 1.884, 19.083], [1.442, 5.937, 24.522], [1.368, 0.714, 21.055], [1.908, 5.964, 17.502], [6.113, 6.005, 19.226], [7.148, 10.226, 16.357], [9.286, 5.914, 16.786], [7.657, 2.29, 16.98], [5.187, 0.804, 19.666], [1.007, 2.431, 19.274], [0.282, 1.999, 15.143], [4.044, 7.015, 14.397], [4.122, 4.085, 16.131], [9.804, 0.766, 17.474], [0.11, 7.247, 17.542], [6.7, 8.532, 16.35], [6.551, 7.652, 21.054], [5.46, 3.678, 17.43], [0.406, 0.54, 16.045], [5.201, 5.046, 15.095], [9.688, 6.003, 15.136], [8.904, 9.419, 19.367], [2.658, 7.859, 16.858], [8.05, 7.504, 16.955], [8.977, 5.934, 19.272], [3.509, 9.446, 17.099], [0.903, 9.504, 19.277], [6.006, 9.558, 19.557], [6.392, 7.936, 14.744], [10.321, 9.779, 15.039], [3.782, 4.356, 21.173], [5.335, 0.25, 12.221]]}, "structure_after_r2SCAN": {"cell_angstrom": [10.5, 10.5, 30.0], "elements": "O Si O O Si O O O O O O O Si Si O O Si Si O O Si O O O O O O Si Si O Si Si O Si Si Si O Si O O O Si Si O O O O O Si Si O O Si Si O O O O O O Si O O O O Si O O O O Si O O O O Hf O O Hf O O O O O O O Hf O O O O O O Hf O O O O Hf O O O Hf Hf O O Hf Hf O O O O O O O O Hf O Hf O Hf Hf O Hf O Hf O Hf O Hf Hf O Hf O O Hf O Hf Hf O O Hf O Hf O O W Sr W O O Sr W O O W O O W O O O O O O W O O O O O O", "tags": "1110101000100111000001001001111110110001010111110001001000010100101100101222221122111122212121221122121111222111111212221222212121112121222112111111111111111111111111111111", "positions_angstrom": [[2.504, 5.402, 10.084], [1.919, 8.134, 11.74], [10.242, 1.91, 10.83], [10.174, 3.996, 5.044], [6.019, 1.577, 11.6], [6.128, 1.006, 5.522], [5.672, 1.521, 10.01], [4.032, 7.667, 8.146], [0.287, 7.834, 7.36], [8.171, 8.088, 7.71], [5.837, 7.761, 17.153], [9.475, 1.37, 5.436], [5.433, 10.312, 6.417], [3.2, 4.128, 9.331], [9.809, 8.409, 9.676], [8.918, 10.149, 11.335], [9.619, 8.668, 8.11], [2.504, 10.096, 6.678], [2.319, 4.42, 5.423], [2.261, 8.677, 5.876], [0.765, 8.012, 5.816], [6.833, 7.035, 9.737], [1.303, 0.606, 6.305], [10.314, 9.224, 5.205], [8.338, 7.576, 11.748], [5.412, 8.695, 6.099], [7.575, 3.194, 5.346], [2.283, 5.223, 11.698], [4.681, 9.328, 11.695], [4.669, 4.094, 10.055], [6.834, 7.039, 11.352], [8.788, 1.157, 10.793], [10.24, 4.171, 9.628], [4.936, 7.294, 6.842], [5.119, 4.386, 11.605], [0.695, 3.196, 10.502], [6.409, 2.52, 7.649], [6.594, 1.3, 8.71], [6.242, 6.45, 7.289], [2.108, 2.916, 9.667], [8.523, 5.543, 8.268], [9.477, 8.652, 11.24], [10.264, 0.127, 6.089], [8.118, 1.184, 9.295], [1.187, 4.028, 11.835], [3.222, 8.933, 12.394], [6.29, 5.532, 11.767], [5.674, 8.047, 11.938], [9.132, 2.937, 5.753], [0.816, 5.0, 5.677], [6.099, 10.469, 7.9], [2.22, 8.072, 10.15], [6.217, 2.586, 6.024], [9.75, 4.507, 8.142], [1.93, 6.637, 12.376], [9.269, 3.171, 7.357], [0.504, 5.069, 7.275], [4.152, 6.164, 5.965], [0.719, 6.55, 5.112], [4.42, 9.418, 10.101], [3.755, 4.588, 6.196], [3.763, 4.932, 12.352], [2.544, 9.824, 8.27], [3.454, 4.271, 7.759], [0.415, 8.647, 11.996], [7.463, 6.754, 8.282], [5.452, 2.944, 12.234], [7.632, 1.743, 11.779], [3.888, 0.28, 6.276], [4.923, 3.544, 5.697], [3.313, 8.715, 9.152], [9.679, 10.195, 7.552], [1.727, 7.334, 20.762], [3.18, 2.04, 22.625], [10.954, 2.031, 22.82], [4.584, 7.281, 23.115], [3.212, 0.283, 24.576], [8.464, 0.283, 24.577], [10.845, 3.741, 19.262], [1.52, 5.512, 19.158], [10.948, 5.528, 22.824], [8.458, 3.782, 24.591], [1.745, 3.74, 20.803], [4.578, 1.962, 19.309], [4.857, 9.12, 15.21], [2.627, -0.312, 16.394], [9.831, 3.778, 23.116], [3.208, 3.78, 24.586], [0.773, 0.276, 24.635], [8.623, 4.18, 16.527], [3.171, 5.526, 22.628], [5.116, -0.016, 17.614], [8.421, 5.526, 22.63], [8.098, 5.464, 20.417], [8.431, 2.042, 22.63], [10.955, 9.026, 22.816], [6.978, 0.368, 20.909], [4.31, 7.285, 20.994], [1.922, 2.031, 24.208], [8.461, 7.279, 24.581], [3.592, 3.848, 17.613], [6.019, 7.286, 24.645], [5.552, 7.297, 19.317], [10.797, 0.296, 19.264], [4.439, 0.06, 20.84], [9.519, 3.786, 20.952], [4.584, 3.782, 23.115], [7.173, 2.034, 24.212], [5.7, 9.03, 22.824], [3.131, 4.965, 15.467], [9.572, 0.308, 20.932], [9.525, 7.248, 20.958], [6.98, 3.648, 20.345], [9.496, 2.127, 18.952], [3.974, 8.649, 18.796], [0.769, 7.279, 24.64], [5.313, 3.991, 18.917], [6.024, 0.282, 24.638], [9.836, 7.277, 23.112], [6.017, 3.782, 24.644], [8.14, 8.999, 20.576], [4.59, 0.284, 23.112], [3.209, 7.279, 24.583], [7.168, 5.531, 24.216], [5.705, 2.035, 22.823], [8.207, 2.067, 20.51], [5.697, 5.534, 22.829], [2.841, 8.996, 20.47], [3.178, 9.029, 22.627], [2.904, 5.571, 20.605], [10.754, 7.359, 19.248], [4.178, 2.169, 15.049], [1.921, 9.026, 24.208], [0.717, 4.269, 17.161], [8.43, 9.029, 22.628], [2.874, 2.08, 20.493], [0.767, 3.778, 24.642], [9.841, 0.278, 23.11], [7.171, 9.031, 24.21], [4.056, 5.84, 18.865], [7.022, 1.471, 18.782], [1.917, 5.526, 24.212], [1.85, 0.301, 20.749], [2.453, 5.603, 17.253], [6.601, 5.6, 18.909], [7.739, 9.76, 15.953], [9.847, 5.452, 16.464], [8.156, 1.815, 16.658], [5.699, 0.395, 19.388], [1.521, 2.011, 18.962], [0.648, 1.177, 14.597], [4.424, 6.696, 14.269], [4.554, 3.648, 15.832], [10.311, 0.339, 17.163], [0.652, 6.814, 17.246], [7.28, 8.072, 16.016], [7.041, 7.242, 20.738], [5.937, 3.274, 17.088], [0.858, -0.092, 15.74], [5.573, 4.614, 14.74], [10.284, 5.558, 14.821], [9.395, 8.996, 19.05], [3.251, 7.464, 16.566], [8.602, 7.028, 16.648], [9.471, 5.508, 18.945], [4.071, 9.099, 16.772], [1.399, 9.092, 18.959], [6.524, 9.158, 19.251], [6.886, 7.445, 14.443], [10.819, 8.965, 14.987], [4.274, 3.939, 20.838], [5.353, 0.211, 12.213]]}, "run_times": ["melt and quench of 2 cells with the learned potential PET-MAD, 64 runs (172 atoms): 2,326 to 5,954 s each on 4 vCPUs (AMD EPYC, Intel Xeon).", "r²SCAN relaxation, 128 runs (172 atoms): 147 to 1,812 s each on 16 vCPUs (AMD EPYC, Intel Xeon).", "HSE06 single point, 4 runs (172 atoms): 486 to 867 s each on 16 vCPUs (AMD EPYC, Intel Xeon)."]}